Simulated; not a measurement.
{"formula": "AsPS3", "space_group": "Ima2", "property": "refractive index and optical absorption", "method": {"name": "r²SCAN+rVV10 by independent particles, moved to HSE06's gap, without excitons, local fields, phonons or spin–orbit coupling", "program": "dft", "known_error": "In our tests on 54 crystals with direct gaps over 1.2 eV, it missed the refractive index measured below the gap by 3% on average, while Abbe numbers were about a quarter too high, and absorption near the edge was often only half the measured."}, "notes": ["Local fields would lower the index and the absorption most for light polarised perpendicular to its chains.", "The onsets share the error of HSE06's gap. In our tests on 150 semiconductors to which it gave 1 to 4 eV, HSE06 missed the measured gap by 0.3 eV on average, and was up to about 1 eV too narrow in ionic ones.", "Coordinates of k are in the reciprocal axes of the conventional cell.", "The remaining notes are on the crystal's structure and ground state.", "The gap in r²SCAN+rVV10 is typically 20 to 30% too narrow, by our tests."], "values": {"refractive_index_at_long_wavelengths": 2.18, "electronic_permittivity": 4.75, "refractive_index_at_589_nm": 2.37, "refractive_index_at_589_nm_by_polarisation": {"along a": 2.04, "along b": 2.36, "along c": 2.68}, "birefringence_at_long_wavelengths": 0.436, "birefringence_at_589_nm": 0.642, "abbe_number": null, "onset_of_direct_absorption_at_1_per_μm_eV": 2.46, "onset_above_band_gap_eV": 0.06, "onset_of_direct_absorption_at_10_per_μm_eV": 3.14, "direct_absorption_at_589_nm_per_μm": 0, "efficiency_of_an_ideal_solar_cell_0.5_μm_thick_by_direct_absorption_percent": 12.6}, "structure": {"cell": {"a": 13.107, "b": 6.995, "c": 7.409}, "sites": [["As", "4b", 0.25, 0.0749, 0], ["P", "4b", 0.25, 0.0968, 0.4075], ["S", "4b", 0.25, 0.6023, 0.0879], ["S", "8c", 0.1278, 0.095, 0.2215]], "relaxed_in": "r²SCAN+rVV10", "starting_structure": "a calculated one from the Alexandria database"}, "ground_state": {"method": "r²SCAN+rVV10", "program": "dft", "energy_above_hull_meV_per_atom": 155, "magnetic_order": "none"}, "notes_on_the_results": {"notes": ["Every transition is moved up by 0.60 eV, which makes the least direct gap 2.44 eV, as in HSE06. The band gap in HSE06 is 2.40 eV, and without phonons nothing is absorbed between the two.", "The transition across r²SCAN+rVV10's least direct gap, at the zone-boundary point k = (1, 0, 0), is weak: its Kane energy 2|p|²/m is 0.96 eV, as a mean over polarisations (0.00 along a, 0.00 along b and 2.9 along c). The first transition at that point whose mean Kane energy is 1 eV or more lies 1.37 eV higher.", "Some polarisation reaches 1 per μm at 2.44 eV, and at 2.83 eV all of them do, a spread of 0.39 eV. By axis, it is first reached at 2.83 eV along a, 2.62 eV along b and 2.44 eV along c.", "Up to 9 eV, the mean ε₂, smoothed by 0.1 eV, has 5 peaks, of which the lowest in energy and the most prominent are 7.7 at 3.9 eV, 3.9 at 4.6 eV, 4.9 at 5.8 eV and 7.9 at 8.0 eV.", "The mean index rises by 0.2470 from 656 to 486 nm, for an Abbe number of 5.6, which doesn't count, since the crystal absorbs at or near those wavelengths.", "Sunlight (AM1.5G) offers 7.5 mA/cm² above the band gap of 2.40 eV, of which a film 500 nm thick on a mirror, with no reflection at its front, absorbs 6.5. With only the radiative loss of a perfect absorber with that gap, a film's efficiency would be 12.6%."]}, "run_times": {"this_property": ["HSE06 single point with band energies (10 atoms, 32 k-points, bands at 3 k-points): 19 s on 16 vCPUs (AMD EPYC).", "r²SCAN+rVV10 single point with independent-particle optics (10 atoms, 72 k-points, 36-point k-mesh for the optics, 97 bands, k·p interpolation between the k-points): 55 s on 4 vCPUs (AMD EPYC).", "r²SCAN+rVV10 single point with independent-particle optics (10 atoms, 72 k-points, 1 k-point for the optics, 21 empty bands): 46 s on 4 vCPUs (AMD EPYC).", "Together these used 12 vCPU-minutes."]}}